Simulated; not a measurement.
{"formula": "Na5SrCl7", "space_group": "Cmcm", "property": "orbital make-up of the electronic states", "method": {"name": "r²SCAN, with Löwdin's projections of the states", "program": "our DFT code", "known_error": "In our tests on 61 crystals, our DFT code and VASP agreed within 0.05 eV on a centre and 1 point on a share nine times in ten, but another choice of orbitals often changes a share by 10 to 60% of itself, and typically moves a centre by 0.1 eV, or by 0.3 for an early metal's d and 0.7 for a metal's p."}, "notes": ["Our DFT code projects the states on free atoms' orbitals, made orthogonal by Löwdin's method, and our own script averages over energy, so counts and shares are approximate.", "A shell's centre is the mean energy of the middle 80% of its filled states, over all its element's atoms, and its marks are the means around their 10% and 90% points. Its count includes its share of the bonds, so a formally empty shell has one too.", "Energies are from the valence-band top, and states are counted down to −17 eV. A shell may have gaps between its marks, so its centre is a mean and needn't be a level. Weight in a distant band can pull a mark far out, and the centre too.", "The shares of the highest filled and the lowest empty state are means over any states that are degenerate with them. Those within 0.3 eV can differ, since a flatter band nearby can outweigh that state.", "The empty d shell of Sr is projected on for the shares, and not for the counts.", "The d shell of Sr is wide enough to take in part of the neighbours' states, so its weight in the filled states can be too high.", "The remaining notes are on the crystal's structure and ground state.", "The gap of a halide in r²SCAN is typically 25 to 35% too narrow, by our tests."], "caution": "Some of these results are doubtful; see the notes after them.", "values": {"filled_shells": {"Cl 3p": {"electrons_per_atom": 5.8, "centre_eV": -0.95, "lower_mark_eV": -1.8, "upper_mark_eV": -0.3}}, "shares_within_0.3_eV_of_the_valence_band_top_percent": {"Cl 3p": 99, "the rest": 1}, "shares_within_0.3_eV_of_the_conduction_band_bottom_percent": {"Sr 4d": 54, "Cl 3p": 4, "the rest": 42}, "shares_of_the_highest_filled_state_percent": {"Cl 3p": 99}, "shares_of_the_lowest_empty_state_percent": {"Sr 4d": 4, "the rest": 95}}, "structure": {"cell": {"a": 3.998, "b": 13.071, "c": 23.345}, "sites": [["Na", "4a", 0, 0, 0], ["Na", "8f", 0, 0.2758, 0.0713], ["Na", "8f", 0, 0.4582, 0.6435], ["Sr", "4c", 0, 0.7948, 0.25], ["Cl", "4c", 0, 0.4532, 0.25], ["Cl", "8f", 0, 0.0933, 0.6114], ["Cl", "8f", 0, 0.1867, 0.1767], ["Cl", "8f", 0, 0.3646, 0.5361]], "relaxed_in": "r²SCAN", "starting_structure": "a calculated one from the Alexandria database"}, "ground_state": {"method": "r²SCAN", "program": "our DFT code", "energy_above_hull_meV_per_atom": 13, "magnetic_order": "none"}, "notes_on_the_results": {"notes": ["The rest of the states lies in shells that aren't named, such as most elements' outer s, or in no orbital, as between the atoms. At the conduction-band bottom it is so large that the named shells are a poor description. Most metals' empty p shells aren't projected on, so their neighbours' counts and shares take in part of that weight."]}, "run_times": {"this_property": ["Our DFT code, r²SCAN single point with density of states, 2 runs (26 atoms, 147 k-points, 675-point k-mesh for the density of states): 2.0 to 2.2 min each on 16 vCPUs (Intel Xeon).", "Of these, the runs added for the analysis of the shells (methods run: r²SCAN) used 35 vCPU-minutes.", "Of these, the runs added for the analysis of the band edges (methods run: r²SCAN) used 33 vCPU-minutes.", "A calculation may also rest on runs that weren't added for it."]}}